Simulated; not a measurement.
{"formula": "Ni2GeSi", "space_group": "Pmc2_1", "property": "shifts of the vibrations at Γ with pressure", "method": {"name": "harmonic modes at Γ, from force constants by perturbation theory in r²SCAN, in cells with 2% less and more volume, with the shape and atoms relaxed", "program": "The DFT code, with our own scripts for the modes and their slopes", "known_error": "In our only test on a metal, Sb, the slope was nearly twice the measured one, while in 14 insulators without moments, half of 62 measured slopes, all under 10 cm⁻¹ per GPa, were met within 0.4."}, "notes": ["A Grüneisen parameter is −d ln ν/d ln V, and a slope is that times the frequency over the bulk modulus, both at zero pressure and 0 K.", "In our tests, two codes' Grüneisen parameters differed by up to 0.15 for lines above 170 cm⁻¹, and mostly by up to 0.4 for those from 90 to 150, and none under 90 was compared. For a line near 90 cm⁻¹ that pressure softens fast, they were −5.9 and −4.4.", "In our tests on 20 non-magnetic metals in r²SCAN, 1.5 times the k-points along each axis changed the highest line's Grüneisen parameter by 3% or less in 18, and by 10 and 14% in the other two.", "The k-points can move a metal's low modes far: in our tests a denser mesh raised one by half in one metal, and made a large imaginary one real in another."], "caution": "Some of these results are doubtful; see the notes after them.", "values": {"highest_mode_slope_cm-1_per_GPa": 3.5, "highest_mode_gruneisen_parameter": 1.48, "least_gruneisen_parameter_of_modes_from_50_cm-1": 0.96, "modes": [{"frequency_cm-1": 129, "symmetry": "B1", "allowed_in": "Raman and infrared", "gruneisen_parameter": 1.6, "slope_cm-1_per_GPa": 1.2, "kinetic_energy_and_motion": "Ni 61%, Ge 25%"}, {"frequency_cm-1": 159, "symmetry": "A2", "allowed_in": "Raman", "gruneisen_parameter": 2.3, "slope_cm-1_per_GPa": 2.2, "kinetic_energy_and_motion": "Ni 90%"}, {"frequency_cm-1": 162, "symmetry": "A1", "allowed_in": "Raman and infrared", "gruneisen_parameter": 1.6, "slope_cm-1_per_GPa": 1.6, "kinetic_energy_and_motion": "Ni 64%, Ge 36%"}, {"frequency_cm-1": 167, "symmetry": "B2", "allowed_in": "Raman and infrared", "gruneisen_parameter": 1.5, "slope_cm-1_per_GPa": 1.5, "kinetic_energy_and_motion": "Ge 63%, Ni 26%"}, {"frequency_cm-1": 172, "symmetry": "A2", "allowed_in": "Raman", "gruneisen_parameter": 2.46, "slope_cm-1_per_GPa": 2.6, "kinetic_energy_and_motion": "Ge 59%, Ni 41%; stretches Ni–Ge"}, {"frequency_cm-1": 174, "symmetry": "A1", "allowed_in": "Raman and infrared", "gruneisen_parameter": 1.9, "slope_cm-1_per_GPa": 2.0, "kinetic_energy_and_motion": "Ni 63%, Ge 27%"}, {"frequency_cm-1": 197, "symmetry": "B2", "allowed_in": "Raman and infrared", "gruneisen_parameter": 0.96, "slope_cm-1_per_GPa": 1.2, "kinetic_energy_and_motion": "Ni 51%, Ge 32%, Si 18%"}, {"frequency_cm-1": 203, "symmetry": "A1", "allowed_in": "Raman and infrared", "gruneisen_parameter": 1.58, "slope_cm-1_per_GPa": 2.0, "kinetic_energy_and_motion": "Ni 90%; stretches Ni–Ge"}, {"frequency_cm-1": 216, "symmetry": "A2", "allowed_in": "Raman", "gruneisen_parameter": 1.98, "slope_cm-1_per_GPa": 2.6, "kinetic_energy_and_motion": "Ni 65%, Ge 33%; stretches Ni–Ge"}, {"frequency_cm-1": 218, "symmetry": "A1", "allowed_in": "Raman and infrared", "gruneisen_parameter": 1.76, "slope_cm-1_per_GPa": 2.4, "kinetic_energy_and_motion": "Ge 53%, Ni 40%; stretches Ni–Ge"}, {"frequency_cm-1": 241, "symmetry": "B2", "allowed_in": "Raman and infrared", "gruneisen_parameter": 2.11, "slope_cm-1_per_GPa": 3.1, "kinetic_energy_and_motion": "Ni 93%"}, {"frequency_cm-1": 253, "symmetry": "B2", "allowed_in": "Raman and infrared", "gruneisen_parameter": 1.72, "slope_cm-1_per_GPa": 2.7, "kinetic_energy_and_motion": "Ni 87%; stretches Ni–Ge"}, {"frequency_cm-1": 263, "symmetry": "B1", "allowed_in": "Raman and infrared", "gruneisen_parameter": 2.05, "slope_cm-1_per_GPa": 3.3, "kinetic_energy_and_motion": "Ni 59%, Ge 41%; stretches Ni–Ge"}, {"frequency_cm-1": 266, "symmetry": "A1", "allowed_in": "Raman and infrared", "gruneisen_parameter": 1.87, "slope_cm-1_per_GPa": 3.1, "kinetic_energy_and_motion": "Si 61%, Ni 35%; stretches Ni–Si and Ni–Ge"}, {"frequency_cm-1": 282, "symmetry": "B2", "allowed_in": "Raman and infrared", "gruneisen_parameter": 2.07, "slope_cm-1_per_GPa": 3.6, "kinetic_energy_and_motion": "Si 66%, Ge 19%; stretches Ni–Si"}, {"frequency_cm-1": 286, "symmetry": "A1", "allowed_in": "Raman and infrared", "gruneisen_parameter": 1.99, "slope_cm-1_per_GPa": 3.5, "kinetic_energy_and_motion": "Ni 40%, Ge 38%, Si 22%; stretches Ni–Ge"}, {"frequency_cm-1": 294, "symmetry": "A2", "allowed_in": "Raman", "gruneisen_parameter": 1.82, "slope_cm-1_per_GPa": 3.3, "kinetic_energy_and_motion": "Si 95%; stretches Ni–Si"}, {"frequency_cm-1": 302, "symmetry": "B2", "allowed_in": "Raman and infrared", "gruneisen_parameter": 1.6, "slope_cm-1_per_GPa": 3.0, "kinetic_energy_and_motion": "Ni 61%, Ge 38%; stretches Ni–Ge"}, {"frequency_cm-1": 310, "symmetry": "B1", "allowed_in": "Raman and infrared", "gruneisen_parameter": 2.15, "slope_cm-1_per_GPa": 4.1, "kinetic_energy_and_motion": "Si 73%, Ni 26%; stretches Ni–Si"}, {"frequency_cm-1": 360, "symmetry": "A1", "allowed_in": "Raman and infrared", "gruneisen_parameter": 1.5, "slope_cm-1_per_GPa": 3.3, "kinetic_energy_and_motion": "Si 83%; stretches Ni–Si"}, {"frequency_cm-1": 382, "symmetry": "B2", "allowed_in": "Raman and infrared", "gruneisen_parameter": 1.48, "slope_cm-1_per_GPa": 3.5, "kinetic_energy_and_motion": "Si 85%; stretches Ni–Si"}], "bulk_modulus_GPa": 163, "percent_change_of_axes_for_1_percent_of_volume": {"a": 0.3, "b": 0.43, "c": 0.26}}, "structure": {"cell": {"a": 3.388, "b": 5.701, "c": 5.218}, "sites": [["Ni", "2a", 0, 0.057, 0], ["Ni", "2b", 0.5, 0.4369, 0.0117], ["Ge", "2a", 0, 0.3334, 0.3251], ["Si", "2b", 0.5, 0.1645, 0.6952]], "relaxed_in": "r²SCAN", "starting_structure": "a calculated one from the Open Quantum Materials Database"}, "ground_state": {"method": "r²SCAN", "program": "dft", "energy_above_hull_meV_per_atom": 47, "magnetic_order": "none"}, "notes_on_the_results": {"notes": ["If it's really a metal, free electrons largely hide the infrared lines.", "A separate calculation of its harmonic spectrum, by frozen waves, found no imaginary mode at its own wavevectors.", "The remaining notes are on the crystal's structure and ground state.", "Another structure of this formula, one from OQMD in space group Pmn2_1, lies 11 meV per atom below the crystal."]}, "run_times": {"this_property": ["r²SCAN relaxation in a fixed cell, 6 runs (8 atoms, 840 k-points): from 10 s to 27 s (both of those: 4 steps) on 16 vCPUs, summing to 1.9 min.", "r²SCAN DFPT Γ-point phonons with their ground state, 3 runs (8 atoms, 840 k-points): 23 to 30 min each on 16 vCPUs (Intel Xeon), summing to 81 min.", "Together these used 22 vCPU-hours."]}}